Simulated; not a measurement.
{"formula": "MgSn2O3", "space_group": "Pnma", "property": "Mössbauer parameters", "of": {"nucleus": "119Sn"}, "method": {"name": "r²SCAN", "program": "dft", "known_error": "In our tests its isomer shifts missed 27 measured ones by 0.12 mm/s on average, and its splittings were typically a quarter off, and too large for tin(II)."}, "notes": ["The parameters are for atoms at rest. Velocities are for the γ ray of 23.87 keV. The splitting has the sign of eQVzz, for the excited level's tabulated quadrupole moment Q of −132 mb (Stone, IAEA, INDC(NDS)-0833, 2021). A site's number counts its element's sites in the structure's order.", "The isomer shift is against CaSnO₃ or SnO₂, from the density at the nucleus by a straight line that is fitted to the measured shifts of 27 sites. How well it ranks similar crystals hasn't been tested.", "Spin–orbit coupling is left out, which can move the gradients at and beside Sn. In our tests it moved some heavy elements' by next to nothing, and Bi's in Bi₂Se₃ by over half.", "The remaining notes are on the crystal's structure and ground state.", "The gap in r²SCAN is typically 20 to 30% too narrow, by our tests."], "structure": {"cell": {"a": 6.298, "b": 3.62, "c": 16.485}, "sites": [["Mg", "4c", 0.2205, 0.25, 0.1681], ["Sn", "4c", 0.2677, 0.25, 0.5037], ["Sn", "4c", 0.3571, 0.25, 0.8326], ["O", "4c", 0.0409, 0.25, 0.2675], ["O", "4c", 0.088, 0.25, 0.0513], ["O", "4c", 0.1771, 0.25, 0.6346]], "relaxed_in": "r²SCAN", "starting_structure": "a calculated one from the Open Quantum Materials Database"}, "values": {"sites": {"Sn1": {"isomer_shift_mm_per_s": 2.41, "quadrupole_splitting_mm_per_s": 1.52, "Vzz_1e21_V_per_m2": -18.2, "asymmetry": 0.13, "Vzz_axis": "at 56° to its shortest bond (to O)"}, "Sn2": {"isomer_shift_mm_per_s": 2.81, "quadrupole_splitting_mm_per_s": 1.96, "Vzz_1e21_V_per_m2": -23.0, "asymmetry": 0.43, "Vzz_axis": "at 30° to its shortest bond (to O)"}}, "mean_isomer_shift_mm_per_s": 2.61}, "ground_state": {"method": "r²SCAN", "program": "dft", "energy_above_hull_meV_per_atom": 101, "magnetic_order": "none"}, "notes_on_the_results": {"notes": ["By Löwdin's projections, Sn1's valence shell holds 1.49 s and 1.66 p electrons, of which the p orbital along the axis of Vzz holds 0.72 electrons, and the two across it 0.47 each on average; Sn2's valence shell holds 1.63 s and 1.64 p electrons, of which the p orbital along the axis of Vzz holds 0.68 electrons, and the two across it 0.48 each on average. These counts move charge from anions to cations, so they compare only between sites with like neighbours, and to about 0.03 electron. In our tests such counts followed large changes of a gradient, but not always those of about 10%. In a few test crystals an s electron was worth about +3.6 mm/s of shift, and a p electron −0.4."]}, "run_times": {"this_property": ["r²SCAN single point with electric field gradients (24 atoms, 100 k-points): 24 s on 4 vCPUs (AMD EPYC).", "r²SCAN single point (24 atoms, 100 k-points): 37 s on 4 vCPUs (AMD EPYC).", "Together these used 4.1 vCPU-minutes."]}}